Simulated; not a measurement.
{"formula": "KAu(SO4)2", "space_group": "P-1", "property": "electric field gradients and quadrupole couplings", "method": {"name": "r²SCAN", "program": "dft", "known_error": "These runs use's own PAW data, which differ from the ground state's."}, "notes": ["The gradients are for atoms at rest. Vzz is the tensor's principal value of largest size. A coupling is the size of eQVzz/h, for the isotope's tabulated quadrupole moment Q (Stone, IAEA, INDC(NDS)-0833, 2021). A site's number counts its element's sites in the structure's order.", "Spin–orbit coupling is left out, which can move the gradients at and beside Au. In our tests it moved some heavy elements' by next to nothing, and Bi's in Bi₂Se₃ by over half.", "The remaining notes are on the crystal's structure and ground state.", "In our tests on compounds of Rh, Ir, Pd, Pt or Au with oxygen or a halogen, the gap in r²SCAN was typically 30 to 50% narrower than HSE06's, which may itself be too wide."], "caution": "Some of these results are doubtful; see the notes after them.", "values": {"sites": {"K": {"Vzz_1e21_V_per_m2": -1.52, "asymmetry": 0.43, "isotope": "39K", "quadrupole_coupling_size_MHz": 2.22, "highest_NQR_line_MHz": 1.14}, "Au": {"Vzz_1e21_V_per_m2": 6.29, "asymmetry": 0.4, "Vzz_axis": "at 81° to its shortest bond (to O)", "isotope": "197Au", "quadrupole_coupling_size_MHz": 83.3, "highest_NQR_line_MHz": 42.7}, "S": {"Vzz_1e21_V_per_m2": -5.43, "asymmetry": 0.8, "isotope": "33S", "quadrupole_coupling_size_MHz": 9.11, "highest_NQR_line_MHz": 5.01}, "O1": {"Vzz_1e21_V_per_m2": 15.0, "asymmetry": 0.81, "isotope": "17O", "quadrupole_coupling_size_MHz": 9.3, "highest_NQR_line_MHz": 2.54}, "O2": {"Vzz_1e21_V_per_m2": 14.8, "asymmetry": 0.95, "isotope": "17O", "quadrupole_coupling_size_MHz": 9.18, "highest_NQR_line_MHz": 2.45}, "O3": {"Vzz_1e21_V_per_m2": 12.0, "asymmetry": 0.18, "isotope": "17O", "quadrupole_coupling_size_MHz": 7.4, "highest_NQR_line_MHz": 2.21}, "O4": {"Vzz_1e21_V_per_m2": 11.7, "asymmetry": 0.09, "isotope": "17O", "quadrupole_coupling_size_MHz": 7.25, "highest_NQR_line_MHz": 2.17}}}, "structure": {"cell": {"a": 4.231, "b": 4.965, "c": 8.906, "alpha": 71.91, "beta": 83.64, "gamma": 72.08}, "sites": [["K", "1a", 0, 0, 0], ["Au", "1b", 0, 0, 0.5], ["S", "2i", 0.4373, 0.3551, 0.2609], ["O", "2i", 0.2108, 0.3268, 0.4084], ["O", "2i", 0.247, 0.9098, 0.697], ["O", "2i", 0.3011, 0.3192, 0.1293], ["O", "2i", 0.5046, 0.6331, 0.2357]], "relaxed_in": "r²SCAN", "starting_structure": "a calculated one from the Alexandria database"}, "ground_state": {"method": "r²SCAN", "program": "dft", "energy_above_hull_meV_per_atom": 0, "magnetic_order": "none"}, "notes_on_the_results": {"notes": ["By Löwdin's projections in the DFT code, Au's d orbitals hold 8.99 electrons, and dxy + dx²−y² − (dxz + dyz)/2 − dz² is −0.70, with z along the axis of Vzz. These counts move charge from anions to cations, so they compare only between sites with like neighbours, and to about 0.03 electron. A positive imbalance makes Vzz more positive, but uneven p orbitals, which aren't counted, often outweigh it.", "The gradient at Au is less sure than the known error says. Those of linear gold(I) were 11 to 38% too small, and those of square-planar gold(III) up to 1.9 mm/s off, most of all where the measured one is near zero.", "Where the asymmetry is near 1, Vzz's sign and axis say little."]}, "run_times": {"this_property": ["r²SCAN single point with electric field gradients (12 atoms, 240 k-points): 36 s on 4 vCPUs (Intel Xeon).", "r²SCAN single point (12 atoms, 240 k-points): 6 s on 16 vCPUs (AMD EPYC).", "Together these used 4.0 vCPU-minutes."]}}